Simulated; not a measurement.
{"material": "Al0.67Sc0.33N with C on 4.17% of the anion sites and O on 4.17% of the anion sites, stress-free", "wanted": "its permittivity, stiffness and piezoelectric constants", "series": ["Wurtzites with 2 C on anion sites and 2 O on anion sites, in a cell of 48 formula units, stress-free: the host changes", "Al0.67Sc0.33N with n C on anion sites and n O on anion sites, in a cell of 48 formula units, stress-free: the number n changes"], "method": "Plane-wave PAW DFT in our DFT code, at 0 K, in a neutral periodic cell of 48 formula units, Al32Sc16C2N44O2, with a smooth cutoff centred at 570 eV (510 in HSE06). Structures were searched with the learned potential PET-MAD, and relaxed on the forces of r²SCAN+rVV10. The cations are in one fixed quasi-random arrangement. Vacancies and guest anions are on the lowest sites that a search of the stress-free phase found. The cell's a and c are relaxed, and it keeps its hexagonal shape. Values in r²SCAN, PBEsol, LDA and HSE06 are each relaxed again in that functional, on its own lattice. Gaps are between the last filled and the first empty level on four k-points that include Γ, after a search for lower electronic states. Optical permittivities and Born charges are by perturbation theory, on k-points that our DFT code refines. The ions' harmonic response, the stiffness and the Berry phases are by finite differences on the k-point (¼, ¼, ¼), and in HSE06 on those four points.", "definitions": "Permittivities are relative and at fixed strain, stiffnesses are at fixed field, and piezoelectric constants are the proper ones. All are those of one domain, with no part from moving walls, hopping defects or a change of phase. Axis 3 is c, from a cation to the anion that it bonds along c, and the tensors are averaged about it. d33f = e33/C33 and e31f = e31 − e33·C13/C33 are a clamped film's, kt² = e33²/(e33² + ε₀·ε33·C33), and the sound speed is the longitudinal one at open circuit. The effective polar frequency is that at which one vibration with all the Born charges' strength would give the ions' part of the permittivity. The shifts are means along axis 3, for a field or a strain along it, and linearity is tested only there. Coordinations are Hoppe's effective ones.", "known_errors": ["Mean errors of r²SCAN+rVV10 against measurements at room temperature, with marks that were set beforehand: undoped wurtzites' stiffness, 5% on 15 values (mark 10%); undoped wurtzites' piezoelectric constants, 17% on 6 values (mark 20%); undoped wurtzites' static permittivity, 8% on 5 values (mark 15%); AlScN's stiffness, 5% on 14 values (mark 10%) and 8% on 6 changes with doping (mark 50%); AlScN's piezoelectric constants e, 10% on 11 values (mark 20%) and 22% on 2 changes with doping (mark 50%); AlScN's piezoelectric constants d, 13% on 7 values (mark 30%); d33 in wurtzite alloys other than AlScN, 57% on 4 values (mark 30%), which misses; their gain in d33, 37% on 6 changes with doping (mark 50%); AlN alloys' coupling, 36% on 7 values (mark 30%) and 65% on 2 changes with doping (mark 50%), which misses; AlN alloys' sound speed, 6% on 5 values (mark 7%) and 20% on 3 changes with doping (mark 50%); AlN alloys' static permittivity, 19% on 8 values (mark 20%); wurtzites' optical permittivity, 12% on 11 values (mark 10%) and 37% on 5 changes with doping (mark 50%), which misses.", "For AlN and its alloys alone, the sizes were off by these amounts: static permittivity −35 to +15% (9 values); constants e −13 to +24% (14 values); constants d −22 to +28% (9 values); coupling −4 to +94% (7 values); stiffness −16 to +14% (19 values); optical permittivity −6 to −3% (3 values).", "Most alloys' measured values are films' or resonators', and laboratories differ by up to about half, so that error may not all be the method's. Strained films, GaN's piezoelectric constants and hosts other than AlN, GaN and ZnO weren't checked against measurements.", "Against denser k-meshes, in three alloys, the semilocal permittivities, stiffnesses and e33 moved by 0.2% at most, and the shears' e by under 2%.", "In 8 polar cells VASP, along our DFT code's patterns of shifts, differed on average by 12.6% in the ions' part of ε33, 1.2% in e33 and 0.3% in C33.", "In 12 nitride alloys, the standard deviation between two or three quasi-random arrangements was 0 to 8% in e33, 1 to 12% in d33f and 0 to 5% in ε33."], "phases": {"wurtzite": {"static_permittivity_33": {"r²SCAN+rVV10": 14.1, "r²SCAN": 14.09, "PBEsol": 15.25, "LDA": 15.05, "HSE06": 13.94}, "static_permittivity_11": {"r²SCAN+rVV10": 9.58, "r²SCAN": 9.61, "PBEsol": 10.16, "LDA": 9.97, "HSE06": 9.37}, "optical_permittivity_33": {"r²SCAN+rVV10": 5.39, "r²SCAN": 5.37, "PBEsol": 5.93, "LDA": 5.88, "HSE06": 5.1}, "optical_permittivity_11": {"r²SCAN+rVV10": 5.03, "r²SCAN": 5.01, "PBEsol": 5.48, "LDA": 5.43, "HSE06": 4.79}, "e33_C_per_m2": {"r²SCAN+rVV10": 2.61, "r²SCAN": 2.51, "PBEsol": 2.8, "LDA": 2.95, "HSE06": 2.63}, "e31_C_per_m2": {"r²SCAN+rVV10": -0.75, "r²SCAN": -0.72, "PBEsol": -0.78, "LDA": -0.83, "HSE06": -0.74}, "e15_C_per_m2": {"r²SCAN+rVV10": -0.25, "r²SCAN": -0.24, "PBEsol": -0.25, "LDA": -0.26, "HSE06": -0.23}, "d33_pm_per_V": {"r²SCAN+rVV10": 21.9, "r²SCAN": 20.3, "PBEsol": 29.0, "LDA": 31.1, "HSE06": 22.4}, "d31_pm_per_V": {"r²SCAN+rVV10": -7.7, "r²SCAN": -7.2, "PBEsol": -10.1, "LDA": -10.8, "HSE06": -7.8}, "d15_pm_per_V": {"r²SCAN+rVV10": -2.4, "r²SCAN": -2.2, "PBEsol": -2.5, "LDA": -2.5, "HSE06": -2.2}, "d33f_pm_per_V": {"r²SCAN+rVV10": 12.36, "r²SCAN": 11.75, "PBEsol": 15.02, "LDA": 15.49, "HSE06": 12.63}, "e31f_C_per_m2": {"r²SCAN+rVV10": -2.36, "r²SCAN": -2.21, "PBEsol": -2.72, "LDA": -2.96, "HSE06": -2.38}, "thickness_coupling_kt2_percent": {"r²SCAN+rVV10": 20.5, "r²SCAN": 19.1, "PBEsol": 23.8, "LDA": 25.5, "HSE06": 21.2}, "C33_GPa": {"r²SCAN+rVV10": 211, "r²SCAN": 214, "PBEsol": 186, "LDA": 191, "HSE06": 208}, "C11_GPa": {"r²SCAN+rVV10": 310, "r²SCAN": 309, "PBEsol": 293, "LDA": 307, "HSE06": 313}, "C12_GPa": {"r²SCAN+rVV10": 156, "r²SCAN": 152, "PBEsol": 153, "LDA": 163, "HSE06": 154}, "C13_GPa": {"r²SCAN+rVV10": 130, "r²SCAN": 127, "PBEsol": 129, "LDA": 137, "HSE06": 130}, "C44_GPa": {"r²SCAN+rVV10": 105, "r²SCAN": 105, "PBEsol": 99, "LDA": 104, "HSE06": 107}, "sound_speed_along_c_km_per_s": {"r²SCAN+rVV10": 8.85, "r²SCAN": 8.85, "PBEsol": 8.5, "LDA": 8.58, "HSE06": 8.84}, "gap_eV": {"r²SCAN+rVV10": 2.83, "r²SCAN": 2.86, "PBEsol": 2.41, "LDA": 2.33, "HSE06": 3.69}, "lattice_constants_A": {"r²SCAN+rVV10": [3.275, 4.958], "r²SCAN": [3.277, 4.976], "PBEsol": [3.283, 4.935], "LDA": [3.259, 4.88], "HSE06": [3.277, 4.956]}, "what_explains_them_in_r²SCAN+rVV10": {"c_over_a": 1.514, "mean_u": 0.3995, "least_and_most_buckling_of_a_column_A": [0.27, 0.6], "volume_per_cation_site_A3": 23.03, "density_g_per_cm3": 3.387, "by_element": {"Al": {"coordination": 4.0, "bond_A": 1.909, "bader_charge_e": 2.49, "born_charge_11_33_e": [2.63, 2.72], "shift_against_N_pm_per_MV_per_cm": 0.29, "shift_against_N_pm_per_percent_of_strain": 1.15}, "Sc": {"coordination": 4.1, "bond_A": 2.084, "bader_charge_e": 1.89, "born_charge_11_33_e": [3.0, 3.43], "shift_against_N_pm_per_MV_per_cm": 0.5, "shift_against_N_pm_per_percent_of_strain": 2.26}, "N": {"coordination": 3.8, "bond_A": 1.946, "bader_charge_e": -2.29, "born_charge_11_33_e": [-2.78, -2.96]}, "O": {"coordination": 3.6, "bond_A": 1.954, "bader_charge_e": -1.57, "born_charge_11_33_e": [-2.41, -2.48], "shift_against_N_pm_per_MV_per_cm": 0.05, "shift_against_N_pm_per_percent_of_strain": 0.33}, "C": {"coordination": 4.1, "bond_A": 2.003, "bader_charge_e": -2.93, "born_charge_11_33_e": [-2.54, -3.43], "shift_against_N_pm_per_MV_per_cm": -0.07, "shift_against_N_pm_per_percent_of_strain": 0.55}}, "largest_shear_stress_that_the_held_shape_leaves_GPa": 0.7, "vacancies'_and_guest_anions'_sites": [{"what": "O", "bonded_sites": ["Al", "Al", "Sc", "Sc"]}, {"what": "C", "bonded_sites": ["Al", "Al", "Al", "Al"]}, {"what": "O", "bonded_sites": ["Al", "Sc", "Sc", "Sc"]}, {"what": "C", "bonded_sites": ["Al", "Al", "Al", "Sc"]}], "effective_polar_frequency_11_33_per_cm": [608, 471], "ions'_part_of_the_permittivity_33": {"linear": 8.71, "between fields of ±1 MV/cm": 8.69}, "with_the_ions_clamped": {"e33_C_per_m2": -0.48, "C33_GPa": 360}, "ions'_part_of_e33_C_per_m2": {"linear": 3.09, "between strains of ±0.5%": 3.09}}}}, "changes": {"from": "AlN with Sc on 33.3% of the cation sites, stress-free", "the wurtzite phase's static permittivity along c": {"r²SCAN+rVV10": 1.17, "r²SCAN": 1.2, "PBEsol": 1.34, "LDA": 1.29, "HSE06": 1.16, "methods_agree_on_the_sign": "yes"}, "the wurtzite phase's e33, in C/m²": {"r²SCAN+rVV10": 0.09, "r²SCAN": 0.1, "PBEsol": 0.11, "LDA": 0.1, "HSE06": 0.1, "methods_agree_on_the_sign": "yes"}, "the wurtzite phase's d33 with its plane clamped, in pm/V": {"r²SCAN+rVV10": 0.3, "r²SCAN": 0.43, "PBEsol": 0.5, "LDA": 0.2, "HSE06": 0.46, "methods_agree_on_the_sign": "yes"}, "the wurtzite phase's thickness coupling kt², in %": {"r²SCAN+rVV10": -0.5, "r²SCAN": -0.2, "PBEsol": -0.2, "LDA": -0.9, "HSE06": -0.2, "methods_agree_on_the_sign": "yes"}, "the wurtzite phase's C33, in GPa": {"r²SCAN+rVV10": 2, "r²SCAN": 1, "PBEsol": 1, "LDA": 4, "HSE06": 0, "methods_agree_on_the_sign": "too close to tell"}}, "r²SCAN+rVV10_structure_of_the_wurtzite_phase": {"cell_A": [[9.826, 0.0, 0.0], [0.0, 11.346, 0.0], [0.0, 0.0, 9.917]], "fractional_positions": {"Al": "0.9983 0.0107 0.0037; 0.1669 0.2431 0.0030; 0.9981 0.1622 0.2530; 0.9886 0.0099 0.5066; 0.1544 0.2553 0.5026; 0.9956 0.1710 0.7533; 0.1665 0.4112 0.7562; 0.9911 0.6707 0.2603; 0.1555 0.9261 0.2515; 0.9911 0.4942 0.5167; 0.9942 0.6704 0.7407; 0.1602 0.9214 0.7534; 0.3323 0.1705 0.2622; 0.5081 0.4085 0.2614; 0.5115 0.2479 0.5013; 0.3406 0.4960 0.0114; 0.5030 0.7463 0.9989; 0.5129 0.9177 0.2591; 0.5142 0.7499 0.5087; 0.5040 0.9108 0.7454; 0.8325 0.2447 0.0025; 0.6698 0.1612 0.2585; 0.6751 0.9984 0.5065; 0.8328 0.2496 0.5044; 0.6746 0.1632 0.7490; 0.8286 0.4108 0.7542; 0.6596 0.4961 0.0015; 0.8367 0.9215 0.2585; 0.6775 0.4998 0.5065; 0.8286 0.7507 0.5095; 0.6721 0.6654 0.7529; 0.8384 0.9223 0.7486", "Sc": "0.1584 0.4153 0.2332; 0.9967 0.4962 0.9661; 0.1609 0.7566 0.0072; 0.1554 0.7537 0.4911; 0.3345 0.9982 0.0054; 0.5002 0.2523 0.0003; 0.3399 0.9984 0.4732; 0.3299 0.1616 0.7304; 0.5046 0.4161 0.7390; 0.3401 0.6750 0.2443; 0.3305 0.4941 0.4851; 0.3309 0.6676 0.7452; 0.6684 0.9996 0.9954; 0.8343 0.4136 0.2416; 0.8298 0.7579 0.9925; 0.6723 0.6664 0.2477", "N": "0.9951 0.0029 0.1970; 0.1632 0.2343 0.1952; 0.9956 0.1669 0.4455; 0.1438 0.4130 0.4430; 0.0004 0.0069 0.6945; 0.1494 0.2541 0.6929; 0.9992 0.1718 0.9456; 0.1833 0.4068 0.9596; 0.9941 0.5225 0.1791; 0.1502 0.7607 0.2228; 0.9809 0.6575 0.4527; 0.1498 0.7606 0.7029; 0.1521 0.9265 0.9449; 0.5033 0.2458 0.2142; 0.3316 0.1854 0.4610; 0.5203 0.4107 0.4555; 0.3317 0.9792 0.6924; 0.5166 0.2392 0.6923; 0.3247 0.1687 0.9413; 0.4977 0.4267 0.9476; 0.3482 0.4920 0.2110; 0.5105 0.7641 0.1880; 0.3452 0.6792 0.4587; 0.5255 0.9083 0.4515; 0.3208 0.4927 0.6929; 0.5163 0.7492 0.6978; 0.3365 0.6609 0.9686; 0.5012 0.9013 0.9351; 0.6733 0.0000 0.2073; 0.8337 0.2338 0.1938; 0.6726 0.1615 0.4503; 0.8328 0.4122 0.4542; 0.6710 0.9986 0.7001; 0.8327 0.2473 0.6958; 0.6761 0.1704 0.9385; 0.8142 0.4050 0.9513; 0.6551 0.4918 0.1919; 0.8451 0.7636 0.1995; 0.6715 0.6642 0.4574; 0.8384 0.9161 0.4533; 0.6813 0.5071 0.6961; 0.8319 0.7563 0.7049; 0.6597 0.6577 0.9476; 0.8486 0.9284 0.9371", "O": "0.1385 0.9311 0.4424; 0.9981 0.6757 0.9300", "C": "0.9981 0.4997 0.7209; 0.3354 0.9978 0.2312"}}, "run_times": ["one phase's search with PET-MAD, and its r²SCAN+rVV10 relaxations in our DFT code, 2 runs (96 atoms): 1,507 to 2,032 s each on 8 vCPUs (Intel Xeon).", "r²SCAN+rVV10 relaxations and responses to fields and strains, for 1 phase, in our DFT code (96 atoms): 983 s on 16 vCPUs (Intel Xeon 6975P-C).", "the phases relaxed again in r²SCAN, in our DFT code, with steps from PET-MAD (96 atoms): 124 s on 8 vCPUs (Intel Xeon).", "r²SCAN relaxations and responses to fields and strains, for 1 phase, in our DFT code (96 atoms): 473 s on 16 vCPUs (AMD EPYC).", "the phases relaxed again in PBEsol, in our DFT code, with steps from PET-MAD (96 atoms): 78 s on 8 vCPUs (Intel Xeon).", "PBEsol relaxations and responses to fields and strains, for 1 phase, in our DFT code (96 atoms): 381 s on 16 vCPUs (Intel Xeon).", "the phases relaxed again in LDA, in our DFT code, with steps from PET-MAD (96 atoms): 82 s on 8 vCPUs (Intel Xeon).", "LDA relaxations and responses to fields and strains, for 1 phase, in our DFT code (96 atoms): 590 s on 16 vCPUs (Intel Xeon).", "HSE06 relaxations and responses to fields and strains, for 1 phase, in our DFT code (96 atoms): 5,535 s on 16 vCPUs (Intel Xeon)."]}